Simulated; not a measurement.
{"formula": "Ta4Nb4Ru", "space_group": "I4/mmm", "property": "electric field gradients and quadrupole couplings", "method": {"name": "r²SCAN", "program": "dft", "known_error": "In our tests on 74 crystals, 83 quadrupole couplings of various elements lay typically 10% from the measured ones, and within 25% four times in five, though small ones can be far off."}, "notes": ["The gradients are for atoms at rest. Vzz is the tensor's principal value of largest size. A coupling is the size of eQVzz/h, for the isotope's tabulated quadrupole moment Q (Stone, IAEA, INDC(NDS)-0833, 2021).", "Spin–orbit coupling is left out, which can move the gradients at and beside Ta. In our tests it moved some heavy elements' by next to nothing, and Bi's in Bi₂Se₃ by over half."], "caution": "Some of these results are doubtful; see the notes after them.", "values": {"sites": {"Ta": {"Vzz_1e21_V_per_m2": 6.63, "asymmetry": 0.52, "isotope": "181Ta", "quadrupole_coupling_size_MHz": 508, "highest_NQR_line_MHz": 106}, "Nb": {"Vzz_1e21_V_per_m2": 2.04, "asymmetry": 0.1, "Vzz_axis": "at right angles to c", "isotope": "93Nb", "quadrupole_coupling_size_MHz": 15.8, "highest_NQR_line_MHz": 2.63}, "Ru": {"Vzz_1e21_V_per_m2": 7.96, "asymmetry": 0.0, "isotope": "101Ru", "quadrupole_coupling_size_MHz": 88.5, "highest_NQR_line_MHz": 26.6}}}, "structure": {"cell": {"a": 9.813, "c": 3.249}, "sites": [["Ta", "8h", 0.3378, 0.3378, 0], ["Nb", "8i", 0.3323, 0, 0], ["Ru", "2a", 0, 0, 0]], "relaxed_in": "r²SCAN", "starting_structure": "a calculated one from the Alexandria database"}, "ground_state": {"method": "r²SCAN", "program": "dft", "energy_above_hull_meV_per_atom": 0, "magnetic_order": "none"}, "notes_on_the_results": {"notes": ["Among the atoms of Nb, Vzz lies along 2 different directions.", "By Löwdin's projections, Nb's d orbitals hold 4.44 electrons, and dxy + dx²−y² − (dxz + dyz)/2 − dz² is −0.03, with z along the axis of Vzz. These counts move charge from anions to cations, so they compare only between sites with like neighbours, and to about 0.03 electron. A positive imbalance makes Vzz more positive, but uneven p orbitals, which aren't counted, often outweigh it.", "At Ta and Ru, a coarser mesh of k-points may change the gradient by up to a quarter, or by 0.04 × 10²¹ V/m² where it is small."]}, "run_times": {"this_property": ["r²SCAN single point with electric field gradients (9 atoms, 2,592 k-points): 15 s on 16 vCPUs (AMD EPYC).", "r²SCAN single point with electric field gradients (9 atoms, 1,280 k-points): 32 s on 4 vCPUs (AMD EPYC).", "r²SCAN single point (9 atoms, 648 k-points): 26 s on 4 vCPUs (AMD EPYC).", "Together these used 7.9 vCPU-minutes."]}}